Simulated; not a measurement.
{"formula": "Pd3Cu5", "space_group": "Cmmm", "property": "Bader charges", "method": {"name": "r²SCAN, with Bader's analysis of the density", "program": "our DFT code", "known_error": "In our tests on over 100 crystals, our DFT code's and VASP's mean charges of an element differed by 0.01 e in the median, and by about 0.3 e at most, in perchlorates, where our DFT code's match a calculation with all the electrons."}, "notes": ["Sites are numbered by element in the order of the structure's list, and are given only where an element's atoms differ by 0.05 e or more.", "A Bader charge is not an oxidation state: in a salt it's usually smaller, and in an alloy it also counts how the atoms share the space.", "Our own script averages the atoms' charges, and gives any maximum of the density on a bond between two like atoms of a non-metal or metalloid to those atoms.", "Electrons between the atoms, as in an electride, count as an atom's unless the density has a maximum there."], "values": {"mean_charges_e": {"Pd": -0.31, "Cu": 0.19}, "charges_of_unlike_sites_e": {"Pd1": -0.28, "Pd2": -0.33, "Cu1": 0.15, "Cu2": 0.2, "Cu3": 0.2}, "mean_basin_volumes_Å3": {"Pd": 15.5, "Cu": 11.3}}, "structure": {"cell": {"a": 7.022, "b": 7.67, "c": 3.82}, "sites": [["Pd", "2a", 0, 0, 0], ["Pd", "4j", 0, 0.2601, 0.5], ["Cu", "2b", 0.5, 0, 0], ["Cu", "4e", 0.25, 0.25, 0], ["Cu", "4h", 0.2484, 0, 0.5]], "relaxed_in": "r²SCAN", "starting_structure": "a calculated one, made by putting other elements into a structure from the Materials Project or the Crystallography Open Database and relaxing it with the learned potential PET-OMat"}, "ground_state": {"method": "r²SCAN", "program": "our DFT code", "energy_above_hull_meV_per_atom": 11, "magnetic_order": "none"}, "run_times": {"this_property": ["Our DFT code, r²SCAN single point with Bader charges (8 atoms, 900 k-points): 29 s on 4 vCPUs (AMD EPYC)."]}}